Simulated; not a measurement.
{"formula": "Ba8MgZn2", "space_group": "C2/m", "property": "magnetic ground state among collinear orders", "method": {"name": "r²SCAN", "program": "dft", "known_error": "On metals with no moment on V to Ni or in an f shell in our tests, it told rightly whether a magnet has a net moment or is an antiferromagnet in 4 of 7, gave moments to 7 of 18 that have no magnetic order, and made weak magnets' moments several times too large. Its competing phases and elements may have used any of our builds. Put on one zero, their energies agreed within 0.13 meV per atom in nine of ten, but about one magnetic run in fifty ended in another state."}, "notes": ["The moments are spins alone, and a site's is that within a sphere whose radius is about 0.4 of its atom's shortest bond.", "A label such as Ba1 counts that element's sites, in the structure's order.", "The polarisation is averaged over about 0.1 eV."], "caution": "Some of these results are doubtful; see the notes after them.", "structure": {"cell": {"a": 21.464, "b": 6.02, "c": 8.463, "beta": 108.58}, "sites": [["Ba", "4i", 0.0974, 0, 0.4655], ["Ba", "4i", 0.1773, 0, 0.9735], ["Ba", "4i", 0.3021, 0, 0.676], ["Ba", "4i", 0.4598, 0, 0.2055], ["Mg", "2a", 0, 0, 0], ["Zn", "4i", 0.315, 0, 0.2926]], "relaxed_in": "r²SCAN", "starting_structure": "a calculated one from the Alexandria database"}, "values": {"magnetic_order": "ferromagnetic", "kind_of_order_is_decided_in_this_method": false, "net_moment_μB_per_formula_unit": 1.2, "magnetisation_T": 0.027, "site_moments_μB": {"Ba1": 0.08, "Ba3": 0.04, "Ba4": 0.06, "Zn": -0.03}, "spin_polarisation_at_fermi_level_percent": 14, "list_of_orders": [{"order": "parallel spins", "energy_meV_per_magnetic_atom": 0}, {"order": "no moments", "energy_meV_per_magnetic_atom": 24}]}, "ground_state": {"method": "r²SCAN", "program": "dft", "energy_above_hull_meV_per_atom": 47}, "notes_on_the_results": {"notes": ["A rougher run with slight opposed spins ended close enough in energy to parallel spins that those may not be the lowest, so the kind of order isn't decided.", "By their coarse meshes of k-points, the list's energies can be several meV off.", "DFT often gives a metal weak moments that the real one lacks, so this one's may not be real.", "This is the lowest state found from seven collinear starts. The list's distances and energies, per magnetic atom, are from rougher runs with fewer k-points, on the structure relaxed from parallel spins. With the two compared states relaxed and with the full k-points, the best other state lies 21 meV per magnetic atom higher. Most of the moment lies outside the spheres of the atoms that count as magnetic, so these energies aren't couplings between those atoms' spins. One rougher run, whose opposed spins are slight within the atomic spheres, ended 5.1 meV per magnetic atom above parallel spins, and isn't counted among the other states. So parallel spins may lead by less or not at all. The atoms that count as magnetic here are half of the Ba."]}}